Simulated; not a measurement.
{"formula": "MnSeO4", "space_group": "Pmn2_1", "property": "magnetic ground state among collinear orders", "method": {"name": "r²SCAN+U (U = 1.7 eV on Mn)", "program": "dft", "known_error": "On oxides and halides with a U in our tests, it told rightly whether a magnet has a net moment or is an antiferromagnet in 158 of 184, missed measured ordered moments by 0.3 μB on average, and gave an order to 10 of 11 that really have none. Its competing phases and elements may have used any of our builds. Put on one zero, their energies agreed within 0.13 meV per atom in nine of ten, but about one magnetic run in fifty ended in another state."}, "notes": ["The moments are spins alone, and a site's is that within a sphere whose radius is about 0.4 of its atom's shortest bond.", "In our tests on oxides of divalent Mn or Ni, the gap in r²SCAN with a U was mostly too narrow, by up to 1.8 eV."], "caution": "Some of these results are doubtful; see the notes after them.", "structure": {"cell": {"a": 6.27, "b": 4.963, "c": 4.887}, "sites": [["Mn", "2a", 0, 0.0766, 0], ["Se", "2a", 0, 0.6547, 0.4438], ["O", "2a", 0, 0.3407, 0.3493], ["O", "2a", 0, 0.6895, 0.7762], ["O", "4b", 0.2053, 0.8194, 0.3053]], "relaxed_in": "r²SCAN+U (U = 1.7 eV on Mn)", "starting_structure": "a calculated one from the Alexandria database"}, "values": {"magnetic_order": "antiferromagnetic", "kind_of_order_is_decided_in_this_method": true, "net_moment_μB_per_formula_unit": 0.0, "site_moments_μB": {"Mn": [4.26, -4.26]}, "list_of_orders": [{"order": "the ground state's order (spins opposed in all of the Mn–Mn pairs at 4.05 Å, all at 4.96 Å and none at 6.27 Å)", "energy_meV_per_magnetic_atom": -11.8}, {"order": "spins opposed in half of the Mn–Mn pairs at 4.05 Å, all at 4.96 Å and all at 6.27 Å", "energy_meV_per_magnetic_atom": -9.5}, {"order": "spins opposed in half of the Mn–Mn pairs at 4.05 Å, none at 4.96 Å and all at 6.27 Å", "energy_meV_per_magnetic_atom": -9.0}, {"order": "spins opposed in all of the Mn–Mn pairs at 4.05 Å, none at 4.96 Å and none at 6.27 Å", "energy_meV_per_magnetic_atom": -8.6}, {"order": "parallel spins", "energy_meV_per_magnetic_atom": 0}]}, "ground_state": {"method": "r²SCAN+U", "program": "dft", "energy_above_hull_meV_per_atom": 82}, "notes_on_the_results": {"notes": ["By their coarse meshes of k-points, the list's energies can be several meV off.", "Another structure of this formula, a measured one (COD 1537317) in space group Pnma, lies 22 meV per atom below the crystal.", "Spins are opposed in all of the Mn–Mn pairs at 4.05 Å and in none at 4.89 Å. The spins form alternating (210) layers, 2.7 Å apart.", "This is the lowest state found from ten collinear starts. The list's distances and energies, per Mn, are from rougher runs with fewer k-points, on the structure relaxed from parallel spins. With the full k-points, and relaxed only where that promised a gain, this state lies 11.7 meV per Mn below parallel spins. Relaxing this order promised next to no gain, so its structure is the one to which the parallel start relaxed. The list leaves out further states, from −7.5 up."]}}